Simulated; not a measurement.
{"formula": "Pt2PdSi", "space_group": "Cmcm", "property": "relaxed structure and formation energy", "method": {"name": "r²SCAN", "program": "our DFT code", "known_error": "On alloys and other crystals with few anions or none in our tests, it missed measured formation enthalpies by 0.05 eV per atom and volumes by 1.5% on average. Its competing phases and elements may have used any of our builds. Put on one zero, their energies agreed within 0.13 meV per atom in nine of ten, but about one magnetic run in fifty ended in another state."}, "notes": ["A learned potential took the relaxation's first steps, and DFT finished it. No distortion of lower symmetry was looked for, except any that an order of spins or orbitals brings, so the crystal may be unstable against one.", "The values with spin–orbit coupling rest on a further run, with no atom moved. All the others leave it out. In our tests on six compounds, our DFT code and VASP differed by 0.01 eV per atom on average in the coupling's effect on the formation energy.", "The hull is built from a list of measured and predicted phases of these elements, in the same method. Most of those were relaxed by a learned potential and then loosely by DFT, which in a few left the potential's cell as it was.", "In our tests the cohesive energies of 22 transition metals missed by 0.4 eV per atom on average, and a compound carries its elements' errors in proportion.", "The states at the Fermi level are averaged over about 0.1 eV.", "The formation energy is relative to fcc Pt, fcc Pd (ferromagnetic in r²SCAN, unlike the real metal; the moments lower that metal by about 10 meV per Pd atom) and diamond Si.", "Our list of phases has no other structure of this formula, so none was compared."], "structure": {"cell": {"a": 3.683, "b": 8.912, "c": 7.205}, "sites": [["Pt", "8f", 0, 0.1416, 0.0552], ["Pd", "4c", 0, 0.4402, 0.25], ["Si", "4c", 0, 0.7306, 0.25]], "relaxed_in": "r²SCAN", "before_relaxation": {"source": "a calculated one from the Alexandria database", "space_group": "Cmcm", "cell": {"a": 3.7, "b": 8.98, "c": 7.286}, "sites": [["Pt", "8f", 0, 0.1416, 0.0556], ["Pd", "4c", 0, 0.4397, 0.25], ["Si", "4c", 0, 0.7318, 0.25]]}}, "values": {"formation_energy_eV_per_atom": -0.579, "energy_above_hull_meV_per_atom": 29, "cohesive_energy_eV_per_atom": 5.61, "band_gap_eV": 0.0, "states_at_fermi_level_per_eV_per_atom": 0.41, "unenhanced_sommerfeld_coefficient_mJ_per_K2_per_mol_of_atoms": 0.97, "density_g_per_cm3": 14.74, "volume_Å3_per_atom": 14.78, "magnetic_order": "none", "formation_energy_with_spin_orbit_eV_per_atom": -0.551, "band_gap_with_spin_orbit_eV": 0.0, "states_at_fermi_level_with_spin_orbit_per_eV_per_atom": 0.42, "dimensions_of_bonding": 3, "is_polar": false, "nearest_neighbours_Å": {"Pt–Si": 2.45, "Pd–Si": 2.59}, "neighbours": {"Pt": "3 Si (2 at 2.45 and 1 at 2.48 Å), 4 Pt (1 at 2.65, 2 at 2.78 and 1 at 2.81 Å) and 5 Pd (2 at 2.93, 2 at 2.96 and 1 at 3.01 Å)", "Pd": "3 Si (1 at 2.59 and 2 at 2.62 Å) and 10 Pt (4 at 2.93, 4 at 2.96 and 2 at 3.01 Å)", "Si": "6 Pt (4 at 2.45 and 2 at 2.48 Å) and 3 Pd (1 at 2.59 and 2 at 2.62 Å)"}, "shortest_distances_of_other_pairs_Å": {"Pd–Pd": 3.68, "Si–Si": 3.68}, "lowest_mixture_of_other_formulas": [{"formula": "Pt5Si2", "space_group": "I4/m", "share_of_atoms": 0.636, "formation_energy_eV_per_atom": -0.69, "structure_is_from": "our own calculations"}, {"formula": "Pd3Si", "space_group": "Pnma", "share_of_atoms": 0.273, "formation_energy_eV_per_atom": -0.608, "structure_is_from": "the Materials Project"}, {"formula": "PdPt", "space_group": "R-3m", "share_of_atoms": 0.091, "formation_energy_eV_per_atom": -0.04, "structure_is_from": "the Materials Project"}], "energy_above_that_mixture_meV_per_atom": 29}, "notes_on_the_results": {"notes": ["The relaxed crystal is itself among the listed phases, one from Alexandria.", "No lower state came from starting with parallel spins."]}, "run_times": {"relaxation_and_ground_state": ["The learned potential PET-MAD, first guess at the structure, which DFT may not use (8 atoms): 13 s on 4 vCPUs (AMD EPYC).", "Our DFT code, r²SCAN single point, 5 runs (8 atoms): from 6 s (80 k-points, spin-polarised) to 12 s (800 k-points) on 4 vCPUs, summing to 48 s.", "Our DFT code, r²SCAN relaxation, 2 runs (8 atoms): 22 s (800 k-points, 5 steps) and 51 s (400 k-points, 7 steps) on 4 vCPUs (Intel Xeon).", "Our DFT code, r²SCAN single point with band energies (8 atoms, 432 k-points, bands at 327 k-points): 16 s on 4 vCPUs (Intel Xeon 6975P-C).", "Our DFT code, r²SCAN single point with density of states (8 atoms, 144 k-points, 1,152-point k-mesh for the density of states): 10 s on 4 vCPUs (Intel Xeon 6975P-C).", "Our DFT code, r²SCAN+SOC single point with density of states (8 atoms, 144 k-points, 1,152-point k-mesh for the density of states): 34 s on 4 vCPUs (Intel Xeon 6975P-C).", "Together these used 13 vCPU-minutes."]}}